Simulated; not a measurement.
{"formula": "GeAsSe", "space_group": "C2/m", "property": "point defect", "of": {"defect": "Sb on Se's site"}, "method": {"name": "HSE06 supercell at one k-point, with the atoms held where r²SCAN+rVV10 left them after a search in PBEsol, and corrected for its size", "program": "VASP 6.6.1, with our DFT code for the band gap and the permittivities, our DFT code for the step to the valence-band top, and pydefect 0.10.1 for the correction", "known_error": "Only two deep acceptors' levels were checked, which were 0.06 and 0.13 eV deeper than measured. Any check of this hybrid's levels against measurement, here or in the notes, used r²SCAN's step from the supercell's highest filled level to the valence-band top. None was repeated with the hybrid's own step, which is used here. That step is calculated in our DFT code, and is taken to be the same in VASP."}, "notes": ["Charges from +1 to −1 were calculated, in a supercell of 48 atoms whose images lie 10.2 Å apart. There, at one mean-value k-point, away from Γ, VASP relaxed seven defect structures with PBEsol, and then, with r²SCAN+rVV10, the best at each charge that the defect held. A relaxation stops, often at its first step in the second functional, once it is predicted to gain under 4 meV more in the first or 8 meV in the second, and that gain is counted. One that runs out of steps may have up to 50 meV left. The size correction (after Kumagai and Oba) uses a static permittivity of 8.3 to 14.9 by axis.", "Only the nearest neighbours are listed, so longer bonds may be left out."], "caution": "The crystal's structure or ground state is in some doubt; see the notes after the results.", "structure": {"cell": {"a": 11.511, "b": 3.84, "c": 6.773, "beta": 93.78}, "sites": [["Ge", "4i", 0.0514, 0, 0.2916], ["As", "4i", 0.4003, 0, 0.9192], ["Se", "4i", 0.1454, 0, 0.6151]], "relaxed_in": "r²SCAN+rVV10", "starting_structure": "a calculated one from the Alexandria database"}, "values": {"host_band_gap_eV": 1.08, "stable_charges": [1, 0], "transition_levels": [{"charges": "+1/0", "above_valence_band_eV": null, "below_conduction_band_eV": null}]}, "ground_state": {"method": "r²SCAN+rVV10", "program": "our DFT code", "energy_above_hull_meV_per_atom": 59, "magnetic_order": "none"}, "notes_on_the_results": {"notes": ["VASP then ran HSE06 on three of the defect's structures and on the perfect cell, with the atoms held. Those are the states that were stable in r²SCAN or might become so, and the hybrid hasn't tested any other charge. The valence-band top is the perfect cell's highest level, moved by HSE06's own step from its k-point to the true top, and the gap of 1.1 eV is HSE06's by our DFT code. The step from the perfect cell's highest filled level to the valence-band top is 0.11 eV, by two HSE06 runs in our DFT code on r²SCAN+rVV10's structures: the perfect supercell at its one k-point, and the crystal's own cell on a k-mesh. Having only one k-point shifts that level, usually downwards through the exact exchange, and counting the step from it cancels that error.", "As the Fermi level rises through the gap, the defect's charge goes from +1 to 0. No negative state was found to be stable in the gap (though the crossing (0/−1) lies only 0.04 eV inside the conduction band).", "At a charge of 0, with one unpaired electron and 54% of the atoms' spin on one Sb, it has 2 Ge at 2.62 to 2.65 Å, where Se had 2 Ge at 2.38 Å, and lies 0.3 Å off the site. At a charge of +1, it has 2 Ge at 2.65 to 2.68 Å and 1 Se at 3.00 Å, where Se had 2 Ge at 2.38 Å, and lies 0.4 Å off the site.", "With two or more holes, this defect may have a lower structure than the search found, since the atoms around it can then bond or move in more ways than were tried. So the values that this is likeliest to change aren't given, and the others are for the structures that were found.", "The remaining notes are on the crystal's structure and ground state.", "The crystal lies 59 meV per atom above another structure of this formula, a measured one (COD 1524563) in space group Pnna.", "At its size, the gap in r²SCAN+rVV10 is typically 20 to 40% too narrow, by our tests, and can be under half the real one."]}, "run_times": {"this_property": ["Our DFT code, r²SCAN single point, 2 runs (6 atoms): 5 s (60 k-points) and 12 s (288 k-points) on 4 vCPUs (AMD EPYC).", "Our DFT code, r²SCAN single point with band energies (6 atoms, 162 k-points, bands at 235 k-points): 8 s on 16 vCPUs (AMD EPYC).", "Our DFT code, r²SCAN single point with band energies, 3 runs (6 atoms): from 8 s (162 k-points, bands at 15 k-points) to 12 s (162 k-points, bands at 50 k-points) on 4 vCPUs (AMD EPYC), summing to 30 s.", "Our DFT code, HSE06 single point with band energies (6 atoms, 108 k-points, bands at 6 k-points): 99 s on 16 vCPUs (AMD EPYC).", "Our DFT code, r²SCAN DFPT Γ-point phonons, permittivity and Born charges with their ground state (6 atoms, 288 k-points, further k-points of its own for the field's response): 87 s on 16 vCPUs (AMD EPYC).", "pydefect, finite-size charge corrections, 8 runs: 2 to 3 s each on 4 vCPUs (AMD EPYC), summing to 21 s.", "Our DFT code, HSE06 single point of the perfect supercell for the step to the valence-band top (48 atoms, 1 k-point): 24 s on 16 vCPUs (Intel Xeon).", "Our DFT code, HSE06 single point with band edges for the step to the valence-band top (6 atoms, 140 k-points): 25 s on 16 vCPUs (Intel Xeon).", "Its runs, timed or not, include those on the perfect crystal, and the semilocal search for the defect's structures."]}}